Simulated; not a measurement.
{"formula": "CsNpF4", "space_group": "Pnma", "property": "electric field gradients and quadrupole couplings", "method": {"name": "r²SCAN+U (U = 1 eV on Np)", "program": "dft", "known_error": "In our tests on 74 crystals, none a known magnet or with a U, 83 quadrupole couplings lay typically 10% from the measured ones, but small ones can be far off, and in four salts with nearly degenerate d orbitals Fe's Mössbauer splittings were mostly 1.6 to 3 times too large."}, "notes": ["The gradients are for atoms at rest. Vzz is the tensor's principal value of largest size. A coupling is the size of eQVzz/h, for the isotope's tabulated quadrupole moment Q (Stone, IAEA, INDC(NDS)-0833, 2021). A site's number counts its element's sites in the structure's order.", "Spin–orbit coupling is left out, which can move the gradients at and beside Np. In our tests it moved some heavy elements' by next to nothing, and Bi's in Bi₂Se₃ by over half.", "The gradients are those of the magnetic state, whose order, uneven filling of the orbitals or slight distortion can give a site a gradient or an asymmetry that the structure's symmetry forbids. Where it makes a site's atoms differ, the largest is given. An NQR line leaves out the hyperfine field of that order, which would split it.", "The remaining notes are on the crystal's structure and ground state.", "The ground state's moments on neptunium are the spins alone, without the orbital moments that spin–orbit coupling brings. The real moments on neptunium, and their order, may be quite different, or they may vanish.", "With spin–orbit coupling a gap in r²SCAN+U is usually too narrow, so it needn't be nearer the real one than the gap without.", "r²SCAN+U can choose the wrong magnetic order, or give one to a crystal that really has none."], "caution": "Some of these results are doubtful; see the notes after them.", "values": {"sites": {"Cs": {"Vzz_1e21_V_per_m2": 8.35, "asymmetry": 0.77, "Vzz_axis": "along b", "isotope": "133Cs", "quadrupole_coupling_size_MHz": 0.693, "highest_NQR_line_MHz": 0.139}, "Np": {"Vzz_1e21_V_per_m2": null}, "F1": {"Vzz_1e21_V_per_m2": 2.7, "asymmetry": 0.48}, "F2": {"Vzz_1e21_V_per_m2": -3.77, "asymmetry": 0.51}, "F3": {"Vzz_1e21_V_per_m2": -2.07, "asymmetry": 0.27}, "F4": {"Vzz_1e21_V_per_m2": -2.97, "asymmetry": 0.85}}}, "structure": {"cell": {"a": 6.617, "b": 3.852, "c": 16.781}, "sites": [["Cs", "4c", 0.2275, 0.25, 0.1965], ["Np", "4c", 0.2527, 0.25, 0.9458], ["F", "4c", 0.1085, 0.25, 0.8208], ["F", "4c", 0.1138, 0.25, 0.3781], ["F", "4c", 0.1292, 0.25, 0.5393], ["F", "4c", 0.4882, 0.25, 0.4488]], "relaxed_in": "r²SCAN+U (U = 1 eV on Np)", "starting_structure": "a calculated one from the Alexandria database"}, "ground_state": {"method": "r²SCAN+U", "program": "dft", "energy_above_hull_meV_per_atom": 0, "magnetic_order": "antiferromagnetic"}, "notes_on_the_results": {"notes": ["In 10²¹ V/m², Vzz comes out as −15.3 (asymmetry 0.31) at Np. That isn't given as a value, since the f shell may be partly filled, and this calculation can't be relied on for which of its orbitals are filled.", "Where the asymmetry is near 1, Vzz's sign and axis say little.", "The remaining notes are on the crystal's structure and ground state.", "The electrons with a U may settle in several states, and this is the lowest that a search found in this cell.", "The ground state's band edges weren't searched for again with spin–orbit coupling, so its gap with that may be too wide."]}, "run_times": {"this_property": ["r²SCAN+U single point with electric field gradients (48 atoms, 48 k-points, spin-polarised): 2.5 min on 16 vCPUs (Intel Xeon)."]}}